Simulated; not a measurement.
{"formula": "CuV2O6", "space_group": "C2/m", "property": "band gap and magnetic moments under pressure", "method": {"name": "r²SCAN, from cells of slightly less and more volume with the shape and atoms relaxed, at 0 K", "program": "dft", "known_error": "In our tests of r²SCAN on nine mostly stiff crystals without moments, the gap's dE/d ln V was on average 1.0 eV from the measured one and its dE/dP 7 meV per GPa, though a soft crystal's error per GPa can be many times that, and those tests say nothing of a magnet's slopes."}, "notes": ["The remaining notes are on the crystal's structure and ground state.", "r²SCAN can choose the wrong magnetic order, or give one to a crystal that really has none."], "caution": "Some of these results are doubtful; see the notes after them.", "structure": {"cell": {"a": 9.197, "b": 3.502, "c": 6.507, "beta": 109.03}, "sites": [["Cu", "2a", 0, 0, 0], ["V", "4i", 0.1985, 0, 0.6646], ["O", "4i", 0.0371, 0, 0.7337], ["O", "4i", 0.3034, 0, 0.4279], ["O", "4i", 0.3464, 0, 0.8919]], "relaxed_in": "r²SCAN", "starting_structure": "a calculated one from the Alexandria database"}, "values": {"gap_slope_with_pressure_meV_per_GPa": null, "gap_slope_with_log_volume_eV": null, "least_direct_gap_slope_with_log_volume_eV": 0.52, "log_moment_slope_with_log_volume": 0.17, "hydrostatic_bulk_modulus_GPa": 26.5}, "ground_state": {"method": "r²SCAN", "program": "dft", "energy_above_hull_meV_per_atom": 8, "band_gap_eV": 1.22, "magnetic_order": "antiferromagnetic"}, "notes_on_the_results": {"notes": ["With 2% less and more volume (steps of 0.02 in ln V), and the shape and atoms relaxed, in the same magnetic order, the pressure changes by +0.65 and −0.41 GPa, which is a bulk modulus of 26.5 GPa. Each 1% of volume changes a by 0.15%, b by 0.01% and c by 0.47%, and the angles too.", "The r²SCAN gap changes by −7 meV when squeezed and by −9 meV when stretched. Those make no single slope, as the bottom of the conduction bands moves to another k-point when squeezed. The squeezed side alone gives a dE/d ln V of 0.34 eV and the stretched side −0.43, and neither counts as a result.", "The least direct gap changes by −12 meV when squeezed and by +9 meV when stretched, so its dE/d ln V is 0.52 eV and its dE/dP is −19.7 meV per GPa.", "The integral of the spin density's size, which is 0.11 μB per atom, changes by −0.35% when squeezed and by +0.34% when stretched, so d ln m/d ln V is 0.17.", "In this method a strain lowers the structure's energy, so it is mechanically unstable, and these results are for it with its symmetry kept.", "A slope of under 1 eV in the volume is within the method's error, so even its sign is unsure.", "The remaining notes are on the crystal's structure and ground state.", "The crystal lies 8 meV per atom above another structure of this formula, one from the Materials Project in space group P-1.", "Without a U, the gap in r²SCAN of a compound with moments on an open d shell can be several times too narrow."]}, "run_times": {"this_property": ["r²SCAN relaxation in a fixed cell, 9 runs (18 atoms, 180 k-points, spin-polarised): from 19 s (4 steps) to 29 s (5 steps) on 16 vCPUs, summing to 3.7 min.", "r²SCAN single point with band energies, 3 runs (18 atoms, 180 k-points, spin-polarised): from 14 s (bands at 62 k-points) to 23 s (bands at 63 k-points) on 16 vCPUs (AMD EPYC), summing to 51 s.", "Together these used 73 vCPU-minutes."]}}